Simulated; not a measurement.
{"formula": "FeTaMoO6", "space_group": "P4_2nm", "property": "altermagnetism and spin splitting", "method": {"name": "r²SCAN+U (U = 2.5 eV on Fe and 2.7 eV on Mo)", "program": "dft", "known_error": "Its classing of a given order agreed with a second analysis for all 137 antiferromagnets in our tests, so it is as sure as the calculated order and structure."}, "notes": ["The values leave out spin–orbit coupling.", "The remaining notes are on the crystal's structure and ground state.", "The gap in r²SCAN+U may be too narrow, but a U on Mo or W can also open a gap in a crystal that is really a metal.", "r²SCAN+U can choose the wrong magnetic order, or give one to a crystal that really has none."], "values": {"is_altermagnet": false, "largest_spin_moment_within_a_sphere_μB": 3.39, "best_other_order_less_best_altermagnet_meV_per_magnetic_atom": -12}, "structure": {"cell": {"a": 4.676, "c": 9.383}, "sites": [["Fe", "2a", 0, 0, 0], ["Ta", "2a", 0, 0, 0.3367], ["Mo", "2a", 0, 0, 0.6649], ["O", "4c", 0.1923, 0.1923, 0.4973], ["O", "4c", 0.2058, 0.2058, 0.8214], ["O", "4c", 0.2139, 0.2139, 0.1789]], "relaxed_in": "r²SCAN+U (U = 2.5 eV on Fe and 2.7 eV on Mo)", "starting_structure": "a calculated one from the Alexandria database"}, "ground_state": {"method": "r²SCAN+U", "program": "dft", "energy_above_hull_meV_per_atom": 51, "magnetic_order": "antiferromagnetic"}, "notes_on_the_results": {"notes": ["In the calculated order, spins are opposed in all of the Fe–Mo pairs at 3.14 Å and in half at 3.65 Å. The real crystal's pattern can be another.", "It isn't an altermagnet, since a translation takes one spin's atoms to the other's, which makes the two spins' bands the same at every k-point. Of the orders that were searched, the best altermagnet lies 12 meV per Fe or Mo atom higher."]}}